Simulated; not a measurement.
{"formula": "MgSO4·5H2O", "space_group": "P-1", "property": "spin–orbit splittings at the band edges", "method": {"name": "r²SCAN with spin–orbit coupling", "program": "dft", "known_error": "In our tests on 11 semiconductors with no atom heavier than tellurium, r²SCAN's split-off energies were typically 5% under the measured ones (in Carrier and Wei, arXiv:cond-mat/0403409), while its gaps are usually too narrow, and its spin splittings have had only one test against measurement (Sakano et al., arXiv:1205.3005)."}, "notes": ["The bands, and so the gap, were made self-consistent with spin–orbit coupling, with no atom moved.", "The crystal has an inversion, which with time reversal keeps every level twofold, so no band's spins are split.", "Coordinates of k are in the reciprocal axes of the conventional cell.", "The remaining notes are on the crystal's structure and ground state.", "The gap in r²SCAN+rVV10 is typically 20 to 30% too narrow, by our tests."], "caution": "The crystal's structure or ground state is in some doubt; see the notes after the results.", "values": {"r²SCAN_gap_without_the_coupling_eV": 6.16, "r²SCAN_gap_with_the_coupling_eV": 6.16, "valence_top_at": "near k = (0.42, 0.5, 0.08)", "conduction_bottom_at": "Γ", "valence_spin_splitting_meV": 0, "valence_spin_splitting_coefficient_α_eV_Å": 0, "conduction_spin_splitting_meV": 0, "conduction_spin_splitting_coefficient_α_eV_Å": 0}, "structure": {"cell": {"a": 6.019, "b": 6.198, "c": 10.291, "alpha": 75.87, "beta": 81.72, "gamma": 70.39}, "sites": [["Mg", "1a", 0, 0, 0], ["Mg", "1g", 0, 0.5, 0.5], ["H", "2i", 0.097, 0.32, 0.1013], ["H", "2i", 0.1208, 0.1528, 0.708], ["H", "2i", 0.179, 0.6276, 0.8784], ["H", "2i", 0.2205, 0.7988, 0.51], ["H", "2i", 0.2647, 0.6067, 0.6446], ["H", "2i", 0.275, 0.1235, 0.3645], ["H", "2i", 0.2583, 0.9388, 0.2911], ["H", "2i", 0.3607, 0.1472, 0.6264], ["H", "2i", 0.3649, 0.1683, 0.8716], ["H", "2i", 0.4453, 0.8915, 0.8905], ["S", "2i", 0.344, 0.5342, 0.2103], ["O", "2i", 0.0321, 0.7381, 0.9069], ["O", "2i", 0.1535, 0.6884, 0.5751], ["O", "2i", 0.1743, 0.7723, 0.1686], ["O", "2i", 0.1896, 0.1931, 0.6179], ["O", "2i", 0.2751, 0.4346, 0.3503], ["O", "2i", 0.3123, 0.0302, 0.9029], ["O", "2i", 0.3327, 0.9568, 0.3639], ["O", "2i", 0.3454, 0.381, 0.1208], ["O", "2i", 0.4166, 0.4437, 0.7946]], "relaxed_in": "r²SCAN+rVV10", "starting_structure": "a measured one from the Crystallography Open Database"}, "ground_state": {"method": "r²SCAN+rVV10", "program": "dft", "energy_above_hull_meV_per_atom": 0, "magnetic_order": "none"}, "notes_on_the_results": {"notes": ["Without the coupling, neither edge is a threefold level that lies clear of the other bands, so no split-off energy is given.", "The remaining notes are on the crystal's structure and ground state.", "Learned potentials relaxed some other structures of this formula and put them higher, and DFT didn't calculate them, so one may still be lower."]}, "run_times": {"this_property": ["r²SCAN single point, 2 runs (42 atoms): 7 s (32 k-points) and 14 s (126 k-points) on 16 vCPUs (AMD EPYC).", "r²SCAN single point with band energies, 2 runs (42 atoms, 32 k-points): 10 s (bands at 30 k-points) and 19 s (bands at 115 k-points) on 16 vCPUs (AMD EPYC).", "r²SCAN+SOC single point with band energies (42 atoms, 32 k-points, with a search for the band edges over many further k-points): 24 s on 16 vCPUs (AMD EPYC).", "Together these used 20 vCPU-minutes."]}}